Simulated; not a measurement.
{"formula": "TiPd3", "space_group": "P6_3/mmc", "property": "core-level shift in X-ray photoemission", "of": {"line": "Ti 2p", "reference": "titanium, in space group 194"}, "method": {"name": "r²SCAN without spin–orbit coupling, with a core electron lifted to the Fermi level on one atom in a supercell of 48 atoms, and the valence electrons relaxed (ΔSCF). Our own script subtracts the reference crystal's result", "program": "VASP 6.6.1", "known_error": "In our tests on 43 lines of metals it missed the measured shifts by 0.3 eV on average, and Pd's and Pt's in intermetallics were about 0.6 too high."}, "notes": ["The sites of Ti are numbered as the structure lists them, and a value without a site is the mean over its atoms.", "A positive shift is a higher binding energy than the reference's. The initial-state part is from the level's depth in the ground state, and the screening part is positive where the hole is screened less well than in the reference. Satellites, vibrations and surfaces are left out.", "The level's depth is from the crystal's own cell, and the screening part from two runs of the supercell with the same settings, with the hole and without. There the hole's atom is a species of its own, and the others may have softer PAW files.", "The reference was calculated at its measured structure."], "values": {"binding_energy_from_the_fermi_level_eV": 455.15, "binding_energy_shift_eV": 1.35, "initial_state_part_eV": 1.54, "screening_part_eV": -0.18, "binding_energy_from_the_fermi_level_by_site_eV": {"Ti1": 455.1, "Ti2": 455.2}, "binding_energy_shift_by_site_eV": {"Ti1": 1.3, "Ti2": 1.4}, "initial_state_part_by_site_eV": {"Ti1": 1.46, "Ti2": 1.61}, "screening_part_by_site_eV": {"Ti1": -0.15, "Ti2": -0.21}, "counted_from": "the Fermi level", "reference_counted_from": "the Fermi level"}, "structure": {"cell": {"a": 5.506, "c": 8.993}, "sites": [["Ti", "2a", 0, 0, 0], ["Ti", "2c", "1/3", "2/3", 0.25], ["Pd", "6g", 0.5, 0, 0], ["Pd", "6h", 0.8336, 0.6672, 0.25]], "relaxed_in": "r²SCAN", "starting_structure": "a calculated one from the Materials Project"}, "ground_state": {"method": "r²SCAN", "program": "our DFT code", "energy_above_hull_meV_per_atom": 0, "magnetic_order": "none"}, "run_times": {"this_property": ["VASP, r²SCAN ground state with its core levels, 2 runs: 37 s (2 atoms, 6,776 k-points) and 8.7 min (16 atoms, 486 k-points) on 16 vCPUs.", "VASP, r²SCAN ΔSCF core-level binding energy from a ground state and a core-hole run, 3 runs (4×4×4 k-mesh): from 8.3 min (36 atoms) to 36 min (48 atoms) on 16 vCPUs, summing to 64 min.", "Together these used 20 vCPU-hours.", "Its runs, timed or not, include those on its reference."]}}